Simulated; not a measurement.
{"material": "amorphous SiO₂/largely crystalline HfO₂ with an oxide layer of 75% Zr and 25% Gd", "family": "dipole layers between amorphous silica and largely crystalline hafnia", "design": {"dopant": "Gd", "codopant": "Zr", "share": 75}, "added_cations_1e14_per_cm2": {"Gd": 1.81, "Zr": 5.44}, "method": "Learned potentials made this structure. NEP89 quenched the two films, and PET-MAD relaxed them, and then, with every mass set to 25 u, melted the middle of the stack at 5000 K, held it at 3200 K for 4.5 ps, cooled it to 1400 K in 9 ps and then to 100 K, and relaxed it. r²SCAN in VASP at 420 eV (PAW, Γ point, dipole correction) then relaxed it for up to 12 steps, towards 0.12 eV/Å. Atoms tagged 0 stayed where the potentials put them, and those tagged 2 moved as one body. A threshold shift is the vacuum step of a blank, which is the same stack with a layer of HfO₂, less this stack's. The learned potential is poor for open 4f shells, so it melted Y in place of Gd, and only the DFT relaxation tells the two apart. There Gd is trivalent, with its 4f electrons held in the core, so their levels are left out of the gap. Our DFT code has no PAW file of Eu, Gd or Yb with 4f in the core, so VASP calculated these cells. The undoped ones are our DFT code's.", "check_against_measurements": "This method missed its check: for six elements, differences between mean shifts were 0.32 V off, where 0.25 was allowed and predicting no change gives 0.44. That supports a large change's direction, and not its size. The other quantities are unchecked. Measured with Gd alone, in other stacks: about −0.35 V from a cap of unknown dose, though +0.11 V without the gate's silicon overlayer (Caraveo-Frescas et al., Applied Physics Letters, 2012). No measured shift was compared for Zr.", "limits": "There is no silicon channel, gate metal or fixed charge, and the layer was put at the interface by hand. The potentials have no explicit long-range electrostatics. PET-MAD's energies favour large dipoles more than r²SCAN's do, so it probably exaggerates differences between layers. The slab's free faces can set its gap. The melt's height is fixed by an assumed volume for each oxide, which the added thickness mostly repeats.", "note": "This is one small glass. Its step scatters from glass to glass by 0.6 to 1.2 V, depending on the layer, so only the mean of many is a prediction. A state's shares are of its weight inside VASP's PAW spheres, and another division would give other shares.", "zero_of_the_shifts": "The blank only adds HfO₂ to HfO₂, which should shift nothing, yet its vacuum step lies 0.26 ± 0.05 V from that of the stack with no layer, for an unknown cause. So the zero of these shifts is unsure by about that much, and those from the blank were mostly more negative than the measured ones. This layer's mean shift is negative from the blank and positive from the stack with no layer, so the calculation doesn't show which way it moves a threshold.", "threshold_shift_of_all_cells_V": {"mean": -0.094, "standard_error": 0.072, "cells": 128, "mean_from_the_stack_with_no_layer": 0.171}, "r2SCAN": {"vacuum_step_hafnia_less_silica_eV": -2.035, "slab_gap_eV": 4.342, "highest_filled_state_shares": {"O": 0.95, "Si": 0.0, "Hf": 0.01, "Gd": 0.01, "Zr": 0.02}, "lowest_empty_state_shares": {"O": 0.14, "Si": 0.0, "Hf": 0.85, "Gd": 0.0, "Zr": 0.0}, "threshold_shift_V": 1.287, "largest_force_left_eV_per_angstrom": 0.094, "dopants": {"Gd": {"effective_coordination_number": 5.46, "oxygen_bond_angstrom": 2.324, "share_of_its_oxygens_on_Si": 0.33, "share_of_its_oxygens_on_Hf": 0.5}, "Zr": {"effective_coordination_number": 5.2, "oxygen_bond_angstrom": 2.077, "share_of_its_oxygens_on_Si": 0.44, "share_of_its_oxygens_on_Hf": 0.48}}, "Si_O_Si_bridges": 41, "oxygens_on_one_Si": 14, "O_O_bonds": 0}, "structure_from_the_learned_potentials": {"cell_angstrom": [10.5, 10.5, 29.0], "elements": "O Si Si O Si Si O O O O O O O O Si Si O Si O O Si O Si O O O O O O O O O Si Si Si Si O Si O O O O O O O O O Si Si Si O O Si O Si Si Si O O Si O Si O O O O O O O O Si O O O O Hf O Hf Hf O O Hf O O Hf O O O O O O O O O Hf O O O O Hf Hf O Hf Hf Hf O O Hf O Hf O O Hf Hf Hf O Hf O Hf Hf O Hf O O O O O O O O O O O O Hf O O Hf O O Hf Hf O O O Gd O O O O Zr Zr O O O O Zr O Gd Zr O O Zr O O O Zr", "tags": "00111101010010011110101010000111100000111001111110000100010111100000100121211221211121122222111212121221122221222221121211111112212111122221121211111111111111111111111", "positions_angstrom": [[3.792, 8.636, 7.746], [7.759, 6.128, 6.013], [9.864, 1.264, 9.619], [4.967, 9.802, 12.269], [0.068, 8.705, 9.064], [1.778, 8.299, 11.695], [2.529, 9.743, 5.817], [3.916, 5.257, 9.905], [0.84, 8.974, 7.62], [9.597, 7.396, 9.043], [9.82, 1.981, 8.149], [0.315, 0.647, 6.129], [1.171, 8.281, 10.203], [5.934, 2.507, 5.723], [5.158, 8.145, 8.487], [6.001, 0.539, 12.135], [7.394, 3.812, 11.972], [3.147, 1.423, 9.117], [5.374, 1.677, 13.154], [5.305, 6.587, 8.105], [1.883, 0.813, 11.462], [7.894, 6.068, 7.624], [3.173, 4.162, 10.876], [7.062, 10.428, 5.677], [6.542, 3.198, 9.586], [6.581, 5.103, 5.565], [7.075, 1.338, 7.875], [5.059, 8.904, 5.44], [7.426, 7.683, 5.604], [5.221, 8.382, 10.062], [3.327, 7.86, 11.773], [6.171, 0.873, 10.551], [7.891, 3.546, 10.452], [0.003, 4.905, 6.152], [1.467, 10.311, 6.902], [2.9, 5.617, 5.946], [6.392, 8.9, 7.745], [5.436, 4.038, 6.03], [1.942, 4.699, 11.759], [4.355, 3.605, 19.94], [8.754, 2.146, 10.414], [0.161, 3.307, 5.999], [8.515, 2.015, 5.826], [4.408, 3.91, 11.92], [1.471, 9.871, 12.184], [0.655, 1.42, 10.6], [2.913, 2.901, 9.803], [7.762, 10.076, 14.307], [6.095, 1.697, 9.127], [7.073, 1.446, 6.256], [10.377, 5.223, 7.751], [4.625, 1.343, 8.454], [3.629, 8.592, 6.11], [8.696, 4.844, 9.805], [6.535, 8.962, 6.106], [9.963, 1.967, 6.529], [4.356, 5.309, 8.37], [2.46, 1.772, 12.586], [9.2, 5.596, 5.431], [0.244, 2.27, 14.952], [3.016, 0.386, 10.369], [4.902, 8.299, 11.648], [9.765, 10.111, 9.428], [1.372, 5.433, 5.478], [4.016, 4.548, 5.359], [2.956, 5.472, 7.572], [5.168, 4.098, 7.646], [2.117, 0.875, 7.975], [9.024, 9.046, 14.179], [3.246, 7.139, 5.538], [9.157, 5.873, 8.604], [7.431, 0.148, 12.808], [4.28, 7.415, 23.641], [7.786, 4.249, 19.918], [0.783, 10.229, 23.596], [5.916, 10.402, 19.498], [4.37, 8.965, 20.004], [0.782, 3.609, 22.106], [4.283, 8.861, 22.119], [2.83, 10.213, 14.632], [6.034, 5.024, 21.624], [2.622, 4.925, 19.407], [9.03, 7.075, 18.907], [9.209, 1.644, 18.89], [4.281, 3.608, 22.108], [5.898, 9.183, 17.879], [0.971, 8.484, 15.917], [6.034, 10.274, 21.634], [0.781, 4.975, 23.581], [7.78, 10.229, 23.596], [7.784, 4.976, 23.581], [2.532, 5.023, 21.625], [4.904, 7.311, 16.301], [4.208, 6.168, 19.892], [4.396, 2.382, 17.932], [7.779, 2.171, 23.637], [8.732, 5.935, 13.88], [7.779, 7.416, 23.64], [4.308, 1.202, 16.328], [6.031, 6.271, 23.211], [4.45, 5.325, 15.878], [4.28, 2.169, 23.639], [0.782, 8.863, 22.121], [1.578, 6.813, 16.778], [8.079, 1.76, 17.056], [2.532, 2.494, 21.824], [9.532, 7.748, 21.83], [7.782, 8.862, 22.12], [9.53, 10.275, 21.64], [2.504, 9.952, 19.421], [6.031, 7.748, 21.828], [2.531, 10.275, 21.637], [9.531, 6.27, 23.211], [9.53, 1.028, 23.22], [2.531, 6.271, 23.211], [0.766, 3.815, 19.977], [0.5, 2.624, 18.26], [0.782, 2.171, 23.636], [9.65, 10.23, 19.395], [6.031, 1.024, 23.218], [2.674, 5.961, 15.128], [4.524, 7.508, 18.41], [0.233, 5.762, 15.863], [6.401, 6.696, 18.682], [7.736, 9.431, 19.945], [6.518, 9.079, 14.781], [4.033, 0.867, 19.251], [9.531, 2.496, 21.826], [4.286, 10.227, 23.593], [2.486, 3.271, 18.05], [4.283, 4.975, 23.582], [5.976, 7.412, 12.463], [1.116, 0.77, 18.818], [0.756, 9.044, 20.004], [5.942, 4.915, 19.49], [9.532, 5.023, 21.624], [6.03, 2.496, 21.825], [7.78, 3.61, 22.107], [2.532, 7.749, 21.829], [6.4, 1.518, 18.322], [7.764, 8.019, 17.769], [2.532, 1.026, 23.219], [2.958, 8.766, 17.808], [0.782, 7.415, 23.64], [7.876, 6.796, 16.185], [4.498, 9.47, 15.878], [9.7, 4.228, 17.805], [10.054, 3.622, 14.362], [3.292, 5.927, 17.625], [7.669, 3.436, 16.174], [3.371, 1.71, 14.39], [8.903, 4.958, 15.693], [4.384, 3.544, 14.811], [1.08, 6.126, 18.753], [8.912, 9.695, 17.641], [5.28, 4.223, 17.569], [9.644, 5.321, 19.462], [1.803, 2.675, 15.165], [1.062, 5.364, 13.645], [7.179, 7.12, 14.127], [0.991, 7.595, 12.945], [10.151, 1.997, 16.474], [5.787, 3.757, 13.193], [5.996, 5.477, 14.454], [7.79, 0.722, 15.43], [0.106, 0.858, 14.196], [0.648, 9.423, 14.262]]}, "structure_after_r2SCAN": {"cell_angstrom": [10.5, 10.5, 29.0], "elements": "O Si Si O Si Si O O O O O O O O Si Si O Si O O Si O Si O O O O O O O O O Si Si Si Si O Si O O O O O O O O O Si Si Si O O Si O Si Si Si O O Si O Si O O O O O O O O Si O O O O Hf O Hf Hf O O Hf O O Hf O O O O O O O O O Hf O O O O Hf Hf O Hf Hf Hf O O Hf O Hf O O Hf Hf Hf O Hf O Hf Hf O Hf O O O O O O O O O O O O Hf O O Hf O O Hf Hf O O O Gd O O O O Zr Zr O O O O Zr O Gd Zr O O Zr O O O Zr", "tags": "00111101010010011110101010000111100000111001111110000100010111100000100121211221211121122222111212121221122221222221121211111112212111122221121211111111111111111111111", "positions_angstrom": [[3.792, 8.636, 7.746], [7.759, 6.128, 6.013], [9.854, 1.236, 9.6], [4.988, 9.664, 12.288], [0.055, 8.687, 9.034], [1.806, 8.25, 11.578], [2.529, 9.743, 5.817], [3.951, 5.251, 9.908], [0.84, 8.974, 7.62], [9.572, 7.392, 9.054], [9.82, 1.981, 8.149], [0.315, 0.647, 6.129], [1.21, 8.224, 10.096], [5.934, 2.507, 5.723], [5.158, 8.145, 8.487], [6.016, 0.401, 12.058], [7.436, 3.78, 11.95], [3.149, 1.426, 9.088], [5.404, 1.528, 13.083], [5.305, 6.587, 8.105], [1.876, 0.779, 11.409], [7.894, 6.068, 7.624], [3.17, 4.127, 10.806], [7.062, 10.428, 5.677], [6.535, 3.166, 9.6], [6.581, 5.103, 5.565], [7.075, 1.338, 7.875], [5.059, 8.904, 5.44], [7.426, 7.683, 5.604], [5.237, 8.398, 10.046], [3.335, 7.767, 11.712], [6.154, 0.791, 10.497], [7.907, 3.521, 10.423], [0.003, 4.905, 6.152], [1.467, 10.311, 6.902], [2.9, 5.617, 5.946], [6.392, 8.9, 7.745], [5.436, 4.038, 6.03], [1.91, 4.675, 11.621], [4.455, 3.398, 19.622], [8.748, 2.112, 10.4], [0.161, 3.307, 5.999], [8.515, 2.015, 5.826], [4.381, 3.764, 11.836], [1.512, 9.81, 12.067], [0.658, 1.388, 10.552], [2.882, 2.91, 9.714], [7.817, 9.896, 14.114], [6.09, 1.673, 9.116], [7.073, 1.446, 6.256], [10.377, 5.223, 7.751], [4.625, 1.343, 8.454], [3.629, 8.592, 6.11], [8.702, 4.828, 9.794], [6.535, 8.962, 6.106], [9.963, 1.967, 6.529], [4.356, 5.309, 8.37], [2.412, 1.757, 12.536], [9.2, 5.596, 5.431], [0.242, 2.072, 14.746], [3.052, 0.399, 10.349], [4.909, 8.184, 11.602], [9.754, 10.083, 9.421], [1.372, 5.433, 5.478], [4.016, 4.548, 5.359], [2.956, 5.472, 7.572], [5.168, 4.098, 7.646], [2.117, 0.875, 7.975], [9.079, 8.882, 13.987], [3.246, 7.139, 5.538], [9.157, 5.873, 8.604], [7.479, -0.007, 12.63], [4.361, 7.195, 23.28], [7.86, 4.036, 19.567], [0.864, 10.009, 23.235], [5.974, 10.197, 19.179], [4.435, 8.762, 19.673], [0.863, 3.39, 21.745], [4.364, 8.641, 21.758], [2.783, 10.068, 14.471], [6.115, 4.804, 21.264], [2.704, 4.712, 19.094], [9.128, 6.844, 18.54], [9.322, 1.442, 18.634], [4.362, 3.389, 21.747], [5.962, 8.999, 17.576], [0.92, 8.353, 15.78], [6.115, 10.054, 21.274], [0.862, 4.755, 23.22], [7.861, 10.009, 23.235], [7.865, 4.756, 23.22], [2.613, 4.803, 21.264], [4.97, 7.124, 16.052], [4.293, 5.951, 19.578], [4.493, 2.208, 17.682], [7.86, 1.951, 23.276], [8.885, 5.788, 13.662], [7.86, 7.196, 23.279], [4.406, 1.005, 16.103], [6.112, 6.051, 22.85], [4.431, 5.191, 15.638], [4.361, 1.949, 23.278], [0.863, 8.643, 21.76], [1.619, 6.689, 16.562], [8.123, 1.565, 16.843], [2.614, 2.274, 21.463], [9.613, 7.528, 21.469], [7.863, 8.642, 21.759], [9.612, 10.055, 21.279], [2.574, 9.755, 19.081], [6.112, 7.528, 21.467], [2.612, 10.056, 21.276], [9.612, 6.05, 22.85], [9.611, 0.808, 22.859], [2.612, 6.051, 22.85], [0.849, 3.566, 19.628], [0.622, 2.389, 17.898], [0.863, 1.951, 23.275], [9.736, 10.038, 19.067], [6.112, 0.804, 22.857], [2.665, 5.893, 14.9], [4.597, 7.315, 18.122], [0.239, 5.645, 15.719], [6.475, 6.532, 18.41], [7.81, 9.188, 19.598], [6.61, 8.853, 14.559], [4.101, 0.655, 18.938], [9.612, 2.276, 21.465], [4.367, 10.007, 23.232], [2.595, 3.067, 17.776], [4.364, 4.755, 23.221], [5.974, 7.227, 12.327], [1.198, 0.537, 18.425], [0.84, 8.848, 19.664], [6.03, 4.737, 19.16], [9.613, 4.803, 21.263], [6.111, 2.276, 21.464], [7.861, 3.39, 21.746], [2.613, 7.529, 21.468], [6.462, 1.356, 18.109], [7.829, 7.84, 17.504], [2.612, 0.806, 22.858], [3.007, 8.534, 17.508], [0.863, 7.195, 23.279], [7.907, 6.598, 15.937], [4.572, 9.277, 15.552], [9.799, 3.977, 17.478], [10.11, 3.465, 14.209], [3.33, 5.75, 17.356], [7.701, 3.236, 15.953], [3.364, 1.576, 14.298], [8.943, 4.765, 15.516], [4.336, 3.406, 14.67], [1.16, 5.92, 18.518], [8.945, 9.533, 17.336], [5.327, 4.067, 17.29], [9.739, 5.092, 19.13], [1.776, 2.387, 15.202], [0.908, 5.345, 13.435], [7.276, 6.92, 13.908], [0.974, 7.562, 12.802], [10.106, 1.708, 16.225], [5.796, 3.596, 13.084], [6.051, 5.294, 14.292], [7.763, 0.543, 15.23], [0.069, 0.732, 13.89], [0.678, 9.308, 14.12]]}, "run_times": ["melt and quench of 2 cells with the learned potential PET-MAD, 64 runs (167 atoms): 2,199 to 8,080 s each on 4 vCPUs (AMD EPYC, Intel Xeon).", "r²SCAN relaxation in VASP, 128 runs (167 atoms): 835 to 5,429 s each on 16 vCPUs (AMD EPYC, Intel Xeon).", "HSE06 single point in VASP, 4 runs (167 atoms): 1,705 to 3,071 s each on 16 vCPUs (AMD EPYC, Intel Xeon)."]}